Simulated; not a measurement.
{"formula": "Na2TcF6", "space_group": "P-3m1", "property": "relaxed structure and formation energy", "method": {"name": "r²SCAN", "program": "dft", "known_error": "On oxides and halides in our tests, it missed measured formation enthalpies by 0.07 eV per atom and volumes by 1% on average. Its competing phases and elements may have used any of our builds. Put on one zero, their energies agreed within 0.13 meV per atom in nine of ten, but about one magnetic run in fifty ended in another state."}, "notes": ["A learned potential took the relaxation's first steps, and DFT finished it. No distortion of lower symmetry was looked for, except any that an order of spins or orbitals brings, so the crystal may be unstable against one.", "The hull is built from a list of measured and predicted phases of these elements, in the same method. Most of those were relaxed by a learned potential and then loosely by DFT, which in a few left the potential's cell as it was.", "In our tests the cohesive energies of 22 transition metals missed by 0.4 eV per atom on average, and a compound carries its elements' errors in proportion.", "The density takes Tc's mass number as 98.", "The formation energy is relative to bcc Na, hcp Tc and F₂ molecules.", "Technetium has no stable isotope, so this crystal is radioactive.", "Its gap is called direct or indirect in the zone of the magnetic cell, which is twice as large as the crystal's primitive cell and folds its bands.", "r²SCAN can choose the wrong magnetic order, or give one to a crystal that really has none."], "caution": "Some of these results are doubtful; see the notes after them.", "values": {"formation_energy_eV_per_atom": -2.713, "energy_above_hull_meV_per_atom": 85, "cohesive_energy_eV_per_atom": 4.23, "band_gap_eV": 2.75, "gap_is_direct": false, "least_direct_gap_eV": 2.82, "density_g_per_cm3": 3.71, "volume_Å3_per_atom": 12.81, "magnetic_order": "antiferromagnetic", "kind_of_order_is_decided_in_this_method": true, "net_moment_μB_per_formula_unit": 0.0, "dimensions_of_bonding": 3, "is_polar": false, "nearest_neighbours_Å": {"Tc–F": 1.94, "Na–F": 2.38}, "neighbours": {"Na": "12 F (3 at 2.38, 6 at 2.81 and 3 at 2.99 Å) [NaF₁₂ anticuboctahedron]", "Tc": "6 F at 1.94 Å [TcF₆ octahedron, angles 87 to 93°]", "F": "1 Tc at 1.94 Å and 4 Na (1 at 2.38, 2 at 2.81 and 1 at 2.99 Å)"}, "shortest_distances_of_other_pairs_Å": {"Na–Na": 3.47, "Na–Tc": 3.53}, "lowest_mixture_of_other_formulas": [{"formula": "NaTcF5", "space_group": "C2/c", "share_of_atoms": 0.778, "formation_energy_eV_per_atom": -2.633, "structure_is_from": "Alexandria"}, {"formula": "NaF", "space_group": "Fm-3m", "share_of_atoms": 0.222, "formation_energy_eV_per_atom": -2.951, "structure_is_from": "the Materials Project"}], "energy_above_that_mixture_meV_per_atom": -9}, "structure": {"cell": {"a": 5.543, "c": 4.332}, "sites": [["Na", "2d", "1/3", "2/3", 0.3456], ["Tc", "1a", 0, 0, 0], ["F", "6i", 0.1695, 0.8305, 0.7575]], "relaxed_in": "r²SCAN", "before_relaxation": {"source": "a calculated one from the Materials Project", "space_group": "P-3m1", "cell": {"a": 5.544, "c": 4.214}, "sites": [["Na", "2d", "1/3", "2/3", 0.3247], ["Tc", "1a", 0, 0, 0], ["F", "6i", 0.1714, 0.8286, 0.7568]]}}, "notes_on_the_results": {"notes": ["Through its 12 F, Na shares faces with 8 Na and 3 Tc, and corners with 6 Na and 3 Tc. Through its 6 F, Tc shares faces with 6 Na, and corners with 6 Na.", "The strongest bonds, judged by their lengths, form a three-dimensional network, which would be layers without the Na–F bonds of 2.81 Å or more.", "The crystal lies 85 meV per atom above another structure of this formula, one from OQMD in space group P4_2/mnm. That structure has a formation energy of −2.798 eV per atom and 13.9 Å³ per atom, and is listed with 18 atoms in its primitive cell. On its own mesh of k-points, that structure's gap is 2.8 eV in r²SCAN (a full calculation may find another magnetic order, and a gap that differs by about 1 eV).", "Without a U, the gap in r²SCAN of a compound with moments on an open d shell can be several times too narrow."]}, "run_times": {"relaxation_and_ground_state": ["r²SCAN single point, 8 runs: from 6 s (9 atoms, 96 k-points, light settings) to 16 s (9 atoms, 480 k-points, spin-polarised) on 4 vCPUs (AMD EPYC), summing to 89 s.", "r²SCAN single point (18 atoms, 240 k-points, spin-polarised): 12 s on 16 vCPUs (AMD EPYC).", "r²SCAN relaxation (9 atoms, 96 k-points, spin-polarised, 7 steps): 18 s on 4 vCPUs (AMD EPYC).", "r²SCAN single point with band energies, 2 runs (18 atoms, 240 k-points, spin-polarised): 11 s (bands at 24 k-points) and 21 s (bands at 79 k-points) on 16 vCPUs (AMD EPYC).", "Together these used 19 vCPU-minutes."]}}